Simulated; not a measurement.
{"formula": "LaPd6Au6", "space_group": "Immm", "property": "optical response and colour of a metal", "method": {"name": "r²SCAN", "program": "dft", "known_error": "In our tests on 21 metals, its reflectance near 633 nm missed the measured one by 4 percentage points in the median, but by 19 to 28 in copper, TiN and AuAl₂, and in an earlier test by 38 in VN."}, "notes": ["The spectrum is that of independent particles, without local fields or spin–orbit coupling. The free electrons' damping isn't calculated, but taken as 0.1 eV. The transitions between bands are smeared by 0.1 eV, and their lifetimes, which would smooth peaks and dips, are left out.", "A reflectance is a flat surface's at normal incidence, and the colour is that of its mirror reflection in daylight. They and ε are means over polarisations. The film is free-standing and has that mean ε, and the sunlight is AM1.5G. The sphere is far smaller than the wavelength, and a value for a range is a mean over photon energy. The dip is the lowest clear local minimum from 390 to 750 nm, and its place is only rough.", "r²SCAN puts the filled d bands of Au too high, so any transitions from them begin too low, in a true metal by some tenths of an eV. r²SCAN misplaces the f levels of La, so the transitions from or to them are unreliable.", "The lowest plasmon is taken as the first energy at which ε₁ rises through zero with an ε₂ under 2, or under 5 if that zero is sharp."], "structure": {"cell": {"a": 5.437, "b": 9.188, "c": 9.292}, "sites": [["La", "2a", 0, 0, 0], ["Pd", "4h", 0, 0.27, 0.5], ["Pd", "8k", 0.25, 0.25, 0.25], ["Au", "4g", 0, 0.3392, 0], ["Au", "4i", 0, 0, 0.3471], ["Au", "4j", 0.5, 0, 0.2014]], "relaxed_in": "r²SCAN", "starting_structure": "a calculated one from the Alexandria database"}, "values": {"unscreened_plasma_energy_of_free_electrons_eV": 4.32, "least_unscreened_plasma_energy_over_polarisations_eV": 4.19, "polarisation_of_plasmon_and_onset": "none, as they are those of the mean ε", "lowest_plasmon_eV": null, "interband_onset_eV": null, "reflectance_percent": {"450 nm": 49, "550 nm": 52, "633 nm": 57, "650 nm": 57}, "permittivity_at_633_nm": {"ε1": -4.3, "ε2": 17}, "dip_in_reflectance": {"wavelength_nm": 390, "reflectance_percent": 45}, "interband_ε2": {"0.5 eV": 97, "0.75 eV": 49, "1 eV": 30, "1.25 eV": 24, "1.5 eV": 19, "2 eV": 16, "3 eV": 11, "5 eV": 6.2}, "plasmonic_quality_−ε1/ε2_at_633_nm": 0.25, "colour_CIELAB": {"L*": 78, "a*": 1, "b*": 4, "C*": 4}, "sunlight_absorbed_by_an_opaque_piece_percent": 39, "daylight_through_a_10_nm_film_percent": 28, "width_of_hyperbolic_range_eV": 0.0, "absorption_of_a_small_sphere_in_water_um2_per_um3": {"400 to 700 nm": 19, "700 to 1350 nm": 5.9}, "mean_interband_ε2_from_800_to_2500_nm": 39}, "ground_state": {"method": "r²SCAN", "program": "dft", "energy_above_hull_meV_per_atom": 38, "magnetic_order": "none"}, "notes_on_the_results": {"notes": ["The free electrons' plasma energy is 4.32 eV (4.3 along a, 4.2 along b and 4.5 along c). The mean ε₁ first rises through zero at 7.97 eV, but with an ε₂ of 2.5 that is too damped to count as a plasmon. With such a loss a zero counts only if its width is under a fifth of its energy, and this one's width is 4.63 eV. The mean ε has no plasmon up to 24 eV.", "The mean ε₂ of the transitions between bands is already over 1 at 0.3 eV, the lowest energy that is looked at, so no onset is given.", "At 633 nm, depending on the polarisation, it reflects 54% along a, 58% along b and 59% along c, a contrast of 5 points.", "The absorption of a small sphere of it in water has no strong, clear peak between 0.5 and 5 eV, but rises to 84 μm² per μm³ by 5 eV. The sphere's plasmon needs ε₁ near −3.5 and a small ε₂.", "From 7.61 eV to 8 eV, the highest that is looked at, ε₁ is negative for one polarisation and positive for another, and that is the widest of several such stretches. But to count as hyperbolic it has to be larger in size than ε₂ in both, and no such range is 0.05 eV wide. Within that stretch it comes nearest at 7.92 eV, where ε is −0.36 + 2.4i along a, 0.32 + 2.2i along b and −0.10 + 3.0i along c."]}, "run_times": {"this_property": ["r²SCAN single point with independent-particle optics (13 atoms, 256 k-points, 128-point k-mesh for the optics, 229 bands, k·p interpolation between the k-points): 4.2 min on 4 vCPUs (Intel Xeon)."]}}